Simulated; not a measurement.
{"fragment": "CHCHC", "formula": "C3H2", "face": "Rh(211)", "about": "Part of a network of reactions for the thermal atomic layer deposition of Rh on itself. The slab was cut from the crystal at rev-vdW-DF2's lattice (a = 3.811 Å), and is 8.4 Å thick, with its lowest 50% of atoms held. It has (111) terraces three atoms wide, between (100) steps. In rev-vdW-DF2's tests of this slab with Cl, CO and an adatom, a finer k-mesh than the energies' moved an energy of adsorption by up to 0.02 eV (1.3%), a wider cell (where the site was the same) by 0.006 eV (0.4%), and more held layers by 0.03 eV (1.7%), where the percentages are of those energies' mean size. The clean slab has no moment in rev-vdW-DF2, but r²SCAN+rVV10 has a magnetic state that is 2 meV an atom lower, which isn't used.", "method": "Plane-wave PAW DFT. rev-vdW-DF2 made the structures and vibrations, from starts that learned potentials proposed, and r²SCAN+rVV10, optB88-vdW and RPBE are single points on those structures. optB88-vdW is close kin to rev-vdW-DF2, so their agreement shows little, and RPBE has no dispersion, so it binds large fragments too weakly. A star marks what is adsorbed. Each fragment is alone in its cell on a clean face, where a film that grows is crowded and rough. Energies are electronic, with no zero-point energy unless they say so. The slab is Rh72, with its lowest 36 atoms held, in a cell of 1.07 nm² by 25 Å, with a dipole correction. Its k-mesh is 2×2 shifted for structures and 3×3 for energies, which are extrapolated from a Gaussian smearing of 0.2 eV. Each energy had a search for lower electronic states. rev-vdW-DF2's also tested for a magnet, and the other methods have spin only where it found one. Free molecules and solids were relaxed in rev-vdW-DF2 too, in cells and meshes of their own, and each method has one cutoff for them and the slab. Atoms count as bonded within 1.22 times the sum of their covalent radii plus 0.1 Å, and hollows of different stacking aren't told apart. Wavenumbers are with the slab held still, so by the reduced mass the stretch of a bond to one of its atoms is too low, by up to about half where that atom is much the lighter.", "search": "The learned potential PET-MAD relaxed 112 starts, which were made by docking it at random sites. It then tried 64 changes to the lowest. Another learned potential relaxed 144 more starts. DFT relaxed 2 of the proposed structures.", "known_errors": ["Against 9 binding energies of H, O and small molecules on Ru, Rh and Ir, derived from measurements, the mean absolute error was 0.33 eV (29% of the mean size) in rev-vdW-DF2, 0.49 (43%) in r²SCAN+rVV10, 0.33 (29%) in optB88-vdW and 0.29 (25%) in RPBE. In rev-vdW-DF2, all of them were too strong. RPBE's error is mostly that of NH₃ and two alkanes, which it binds too weakly or not at all. In rev-vdW-DF2, 7 differences between them of over 0.2 eV (0.61 on average) were 25% off, and 100% had the right sign. So rev-vdW-DF2 missed our pass mark (0.2 eV and 25%, with differences under 50% off and 85% right in sign). Trends between faces are barely tested. No measured case had a halogen, a precursor or a large ligand, or was on Mo or a compound.", "A random 75 early fragments were searched again, about three times as hard and from another seed. In rev-vdW-DF2 that found a state over 0.1 eV lower (3% of a mean formation energy) in 6 of them, by at most 0.8 eV. The larger ones among them had had about 50 to 65 starts on PET-MAD, where later ones have 112."], "first_starts_that_became_something_else_on_PET-MAD": {"cyclo[CCHCH]*": 3, "CHCC* + H*": 1}, "formation_energy_eV": {"reaction": "3 CH4(g) → CHCHC* + 5 H2(g)", "rev-vdW-DF2": 2.39, "r²SCAN+rVV10": 2.59, "optB88-vdW": 2.5, "RPBE": 3.52, "range": "1.13 eV, 41% of their mean size (0.20 eV without RPBE)", "signs": "agree"}, "in_rev-vdW-DF2": {"bonded": "C to 3 Rh; C to 1 Rh; C to 2 Rh", "bonds_to_the_slab_Å": {"C1–Rh(s)": [1.96, 2.01, 2.01], "C2–Rh(s)": [2.35], "C4–Rh(s)": [1.98, 2.12]}, "own_bonds_Å": {"C1–C2": 1.44, "C2–H3": 1.1, "C2–C4": 1.42, "C4–H5": 1.1}, "bader_charge_e": -0.47, "bader_charges_e": {"C1": -0.32, "C2": -0.05, "H3": 0.07, "C4": -0.23, "H5": 0.06}, "work_function_eV": {"clean": 5.15, "with_it": 4.86}, "d_band_centre_of_the_bonded_atoms_when_clean_eV": -1.76, "largest_move_of_a_slab_atom_Å": 0.13, "wavenumbers_cm-1": "240 278 322 379 467 493 638 719 835 992 1133 1182 1316 2993 3011", "poses_and_their_eV_above_it_on_the_structures_mesh": [["C to 3 Rh; C to 1 Rh; C to 2 Rh", 0.0], ["C to 3 Rh; C to 1 Rh; C to 2 Rh", 0.32]], "structure_Å": "C1 0.00 0.00 0.11; C2 -0.76 -0.37 1.27; H3 -0.96 0.39 2.03; C4 -1.09 -1.74 1.48; H5 -1.40 -2.09 2.48; Rh(s) -1.25 0.52 -1.38; Rh(s) 0.86 -1.22 -1.25; Rh(s) 1.22 1.37 -0.60; Rh(s) -2.64 -1.22 0.12; Rh(s) -0.60 -3.03 0.06"}, "run_times": ["a search for a fragment's poses with the learned potential PET-MAD (77 atoms): 354 s on 16 vCPUs (AMD EPYC).", "relaxations with a learned potential, and not DFT (77 atoms): 15 s on one shared H100.", "rev-vdW-DF2 relaxation of a slab, 3 runs (72 to 77 atoms): 34 to 273 s each on 16 vCPUs (AMD EPYC, Intel Xeon).", "rev-vdW-DF2 single point on a slab, with a search for lower electronic states, 3 runs (72 to 77 atoms): 25 to 1,300 s each on 16 vCPUs (AMD EPYC, Intel Xeon).", "r²SCAN+rVV10 single point on a slab, with a search for lower electronic states, 2 runs (72 to 77 atoms): 122 to 184 s each on 16 vCPUs (AMD EPYC).", "optB88-vdW single point on a slab, with a search for lower electronic states, 2 runs (72 to 77 atoms): 38 to 246 s each on 16 vCPUs (AMD EPYC, Intel Xeon).", "RPBE single point on a slab, with a search for lower electronic states, 2 runs (72 to 77 atoms): 29 to 70 s each on 16 vCPUs (AMD EPYC, Intel Xeon).", "rev-vdW-DF2 force constants of an adsorbate by finite differences in the DFT code (77 atoms): 574 s on 16 vCPUs (AMD EPYC)."]}